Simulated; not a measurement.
{"formula": "CrFe3", "space_group": "Pm-3n", "property": "magnetic ground state among collinear orders", "method": {"name": "r²SCAN", "program": "dft", "known_error": "On metals of V to Ni other than oxides and halides in our tests, it told rightly whether a magnet has a net moment or is an antiferromagnet in 82 of 96, made strong magnets' net moments 14% too large on average, and gave moments to 13 of 22 that have no magnetic order. Its competing phases and elements may have used any of our builds. Put on one zero, their energies agreed within 0.13 meV per atom in nine of ten, but about one magnetic run in fifty ended in another state."}, "notes": ["The moments are spins alone, and a site's is that within a sphere whose radius is about 0.4 of its atom's shortest bond.", "Moments that are too large can reverse the polarisation's sign, as they do in iron.", "r²SCAN puts the magnetic metals Cr, Fe and Co too low in energy beside many of their compounds, so one that has been made can seem unstable, most of all where that element is among its competing phases.", "In our tests r²SCAN made most magnetic metals' net moments too large, a few by over half. A weak moment can be several times too large, and even a large one may not be real."], "caution": "Some of these results are doubtful; see the notes after them.", "structure": {"cell": {"a": 4.599}, "sites": [["Cr", "2a", 0, 0, 0], ["Fe", "6c", 0.25, 0, 0.5]], "relaxed_in": "r²SCAN", "starting_structure": "a calculated one from the Alexandria database"}, "values": {"magnetic_order": "ferrimagnetic", "kind_of_order_is_decided_in_this_method": true, "net_moment_μB_per_formula_unit": 5.55, "magnetisation_T": 1.33, "site_moments_μB": {"Cr": -2.42, "Fe": 2.76}, "spin_polarisation_at_fermi_level_percent": -32, "list_of_orders": [{"order": "the ground state's order (spins opposed in none of the Fe–Fe pairs at 2.30 Å and all of the Cr–Fe pairs at 2.57 Å)", "energy_meV_per_magnetic_atom": 0}, {"order": "spins opposed in none of the Fe–Fe pairs at 2.30 Å and 2/3 of the Cr–Fe pairs at 2.57 Å", "energy_meV_per_magnetic_atom": 221}, {"order": "spins opposed in half of the Fe–Fe pairs at 2.30 Å and half of the Cr–Fe pairs at 2.57 Å (0.4 to 1.9 μB on Cr)", "energy_meV_per_magnetic_atom": 307}, {"order": "spins opposed in all of the Fe–Fe pairs at 2.30 Å and half of the Cr–Fe pairs at 2.57 Å", "energy_meV_per_magnetic_atom": 429}]}, "ground_state": {"method": "r²SCAN", "program": "dft", "energy_above_hull_meV_per_atom": 100}, "notes_on_the_results": {"notes": ["By their coarse meshes of k-points, the list's energies can be several meV off.", "The polarisation is averaged over about 0.1 eV, and is negative since it favours the minority spin.", "Spins are parallel out to 2.30 Å, and opposed in all of the Cr–Fe pairs at 2.57 Å and in none of the Fe–Fe pairs at 2.82 Å.", "This is the lowest state found from 19 collinear starts. The list's distances and energies, per Cr or Fe atom, are from rougher runs with fewer k-points, on the structure relaxed from parallel spins. Some spins of a parallel start turned over by themselves, so there is no relaxed parallel state to compare with. The list leaves out further states, from +334 up."]}}